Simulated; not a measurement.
{"formula": "Mg2PaOsO8", "space_group": "Cmmm", "property": "magnetic ground state among collinear orders", "method": {"name": "r²SCAN", "program": "dft", "known_error": "On insulators without a U in our tests, it told rightly whether a magnet has a net moment or is an antiferromagnet in 124 of 135, missed measured ordered moments by 0.4 μB on average, and gave an order to 9 of 22 that really have none. Its competing phases and elements may have used any of our builds. Put on one zero, their energies agreed within 0.13 meV per atom in nine of ten, but about one magnetic run in fifty ended in another state."}, "notes": ["The moments are spins alone, and a site's is that within a sphere whose radius is about 0.4 of its atom's shortest bond. That holds only a third to three quarters of a 4d or 5d ion's spin.", "A label such as O3 counts that element's sites, in the structure's order.", "The values with spin–orbit coupling rest on a further run, with no atom moved and the spins started along c. All the others leave it out.", "Few compounds of Pa have been made, so a missing competing phase is likelier than usual.", "The magnetic orders were compared without spin–orbit coupling, which is strong on Os, and can change which is lowest."], "caution": "Some of these results are doubtful; see the notes after them.", "structure": {"cell": {"a": 6.564, "b": 6.646, "c": 6.556}, "sites": [["Mg", "4k", 0, 0, 0.2554], ["Pa", "2b", 0.5, 0, 0], ["Os", "2c", 0.5, 0, 0.5], ["O", "4g", 0.1945, 0, 0], ["O", "4h", 0.2236, 0, 0.5], ["O", "8n", 0, 0.3049, 0.2844]], "relaxed_in": "r²SCAN", "starting_structure": "a calculated one from the Alexandria database"}, "values": {"magnetic_order": "antiferromagnetic", "kind_of_order_is_decided_in_this_method": true, "net_moment_μB_per_formula_unit": 0.0, "site_moments_μB": {"Os": [0.36, -0.36], "O3": [0.08, -0.08]}, "with_spin_orbit": {"sizes_of_spin_moments_μB": {"Os": 0.34}}, "without_it_on_the_same_k_points": {"sizes_of_spin_moments_μB": {"Os": 0.36}}, "list_of_orders": [{"order": "the ground state's order (spins opposed in none of the Os–Os pairs at 4.68 Å, all at 6.54 Å and none at 6.57 Å)", "energy_meV_per_magnetic_atom": -17.7}, {"order": "spins opposed in half of the Os–Os pairs at 4.68 Å, all at 6.54 Å and all at 6.57 Å", "energy_meV_per_magnetic_atom": -14.7}, {"order": "spins opposed in all of the Os–Os pairs at 4.68 Å, all at 6.54 Å and none at 6.57 Å", "energy_meV_per_magnetic_atom": -12.1}, {"order": "parallel spins", "energy_meV_per_magnetic_atom": 0}]}, "ground_state": {"method": "r²SCAN", "program": "dft", "energy_above_hull_meV_per_atom": 35}, "notes_on_the_results": {"notes": ["By their coarse meshes of k-points, the list's energies can be several meV off.", "Spins are parallel out to 4.67 Å, and opposed in half of the Os–Os pairs at 6.56 Å and in none at 6.65 Å. The spins form alternating (001) layers, 6.6 Å apart.", "This is the lowest state found from seven collinear starts. The list's distances and energies, per Os, are from rougher runs with fewer k-points, on the structure relaxed from parallel spins. With the two compared states relaxed and with the full k-points, this state lies 18.4 meV per Os below parallel spins. The list leaves out further states, from +3.5 up. In the list, the state at 0 is a metal.", "Without a U, the gap in r²SCAN of a compound with moments on an open d shell can be several times too narrow."]}}